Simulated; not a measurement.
{"formula": "CuV2O6", "space_group": "P-1", "property": "dielectric response", "method": {"name": "PBEsol+U (U = 7 eV on Cu and 2.4 eV on V) perturbation theory, at 0 K, in its magnetic order", "program": "dft", "known_error": "In our tests of PBEsol on magnetic insulators, nearly all with a U, the electronic permittivity was typically 17% above the measured one (17 crystals, whose mean errors ran from 5 to 40%), and the static one typically 15% off, mostly too high, and at worst by about 43% (19, many measured at room temperature)."}, "notes": ["The indices and the reflectance, at normal incidence, hold well below the gap and above the vibrations, and the polarisability is by Clausius and Mossotti's relation. A single permittivity is a mean over directions, and the single index and the reflectance follow from the mean electronic permittivity. The principal indices are listed lowest first, and the birefringence is their spread.", "Tensors have x along a and y in the plane of a and b, and a Born tensor is that of the atom at its site's listed position, with a row for each direction of the field. An element's sites are numbered in the structure's order.", "The listed frequencies are harmonic, at Γ and transverse, with each degenerate set given once. Stability away from Γ wasn't calculated.", "The remaining notes are on the crystal's structure and ground state.", "r²SCAN can choose the wrong magnetic order, or give one to a crystal that really has none."], "caution": "The crystal's structure or ground state is in some doubt; see the notes after the results.", "structure": {"cell": {"a": 3.592, "b": 4.904, "c": 6.681, "alpha": 77.6, "beta": 86.51, "gamma": 73.87}, "sites": [["Cu", "1a", 0, 0, 0], ["V", "2i", 0.2122, 0.548, 0.681], ["O", "2i", 0.081, 0.8651, 0.752], ["O", "2i", 0.2856, 0.2825, 0.8877], ["O", "2i", 0.2733, 0.4688, 0.3986]], "relaxed_in": "r²SCAN", "starting_structure": "a calculated one from the Materials Project"}, "values": {"static_permittivity": 12.2, "electronic_permittivity": 5.21, "ionic_permittivity": 7.03, "refractive_index": 2.28, "principal_refractive_indices": [2.156, 2.31, 2.378], "birefringence": 0.221, "reflectance_below_the_gap": 0.153, "electronic_polarisability_Å3_per_formula_unit": 15.8, "static_permittivity_tensor": [[17.5, -0.23, 0.06], [-0.23, 9.72, -0.93], [0.06, -0.93, 9.52]], "electronic_permittivity_tensor": [[5.35, 0.31, -0.33], [0.31, 5.2, 0.19], [-0.33, 0.19, 5.08]], "born_charges_e": [{"site": "Cu", "mean": 2.56, "tensor": [[1.82, 0.34, -0.14], [0.55, 3.2, 0.87], [-0.45, -0.26, 2.67]]}, {"site": "V", "mean": 4.73, "tensor": [[5.99, 0.17, -0.34], [0.02, 4.06, -0.56], [-0.07, 0.37, 4.13]]}, {"site": "O1", "mean": -1.68, "tensor": [[-0.76, -0.07, -0.06], [-0.01, -3.15, -1.16], [0.03, -1.23, -1.14]]}, {"site": "O2", "mean": -1.81, "tensor": [[-1.26, -0.32, 0.29], [-0.29, -1.99, 1.54], [0.21, 1.52, -2.19]]}, {"site": "O3", "mean": -2.51, "tensor": [[-4.88, 0.04, 0.17], [0.01, -0.52, -0.26], [0.06, -0.53, -2.13]]}], "infrared_active_frequencies_cm-1": [101, 170, 203, 257, 278, 357, 368, 436, 511, 577, 844, 899], "permittivity_that_each_adds": [0.75, 0.33, 1.01, 0.12, 0.77, 0.21, 0.59, 0.11, 1.93, 0.39, 0.5, 0.34], "other_optical_frequencies_cm-1": [100, 158, 185, 247, 271, 302, 357, 428, 543, 748, 842, 968], "highest_polar_longitudinal_frequency_cm-1": 1001}, "ground_state": {"method": "r²SCAN", "program": "dft", "energy_above_hull_meV_per_atom": 0, "magnetic_order": "ferromagnetic", "kind_of_order_is_decided_in_this_method": false}, "notes_on_the_results": {"notes": ["Perturbation theory here doesn't take r²SCAN with spin, so the crystal was relaxed again in PBEsol+U, with a U of 7 eV on Cu and 2.4 eV on V. These results are for that crystal, and the structure that is given is the one from which it began. The new cell is 2.7% larger, and its gap on the k-mesh is 1.76 eV.", "Of the 7.03 that the ions add to the mean permittivity, 1.93 comes from the vibration at 511 cm⁻¹ (kinetic energy 86% O and 14% V), 1.01 from that at 203 cm⁻¹ (51% O, 33% Cu and 17% V) and 0.77 from that at 278 cm⁻¹ (78% O and 12% V). The lowest vibration that adds 0.1 or more is at 101 cm⁻¹ (73% Cu, 17% V and 11% O), and adds 0.75. The polar vibrations' mean frequency, weighted by what each adds and taken over inverse squares, is 226 cm⁻¹.", "The lowest optical vibration's kinetic energy is 66% O and 34% V, and the highest one's 83% O and 17% V.", "The structure's symmetry forbids piezoelectricity.", "The remaining notes are on the crystal's structure and ground state.", "The magnetic order is undecided, since the lowest states are too close to rank with confidence.", "The gap depends on the order: in r²SCAN and on the same k-points, another state, with opposed spins and no net moment, has a gap that is 0.07 eV wider.", "Without a U, the gap in r²SCAN of a compound with moments on an open d shell can be several times too narrow."]}, "run_times": {"this_property": ["PBEsol+U single point, 4 runs (9 atoms, spin-polarised): from 10 s (105 k-points) to 20 s (60 k-points, light settings) on 4 vCPUs, summing to 55 s.", "PBEsol+U single point (9 atoms, 378 k-points, spin-polarised): 26 s on 16 vCPUs (Intel Xeon).", "PBEsol+U search for the lowest filling of the orbitals, 2 runs (9 atoms, 24 k-points, spin-polarised, light settings): 10 to 25 s each on 4 vCPUs (Intel Xeon).", "PBEsol+U relaxation (9 atoms, 105 k-points, spin-polarised, 11 steps): 82 s on 16 vCPUs (Intel Xeon).", "PBEsol+U single point with band energies, 3 runs (9 atoms, 378 k-points, spin-polarised): from 30 s (bands at 30 k-points) to 35 s (bands at 67 k-points) on 16 vCPUs (AMD EPYC), summing to 1.7 min.", "PBEsol+U DFPT Γ-point phonons, permittivity and Born charges with their ground state (9 atoms, 140 k-points, 336-point k-mesh for the field's response in a reduced basis, spin-polarised): 3.5 min on 16 vCPUs (AMD EPYC).", "Together these used 1.9 vCPU-hours."]}}